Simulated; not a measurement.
{"formula": "Ba6Pt2IBr3", "space_group": "C2/m", "property": "electric field gradients and quadrupole couplings", "method": {"name": "r²SCAN+rVV10", "program": "dft", "known_error": "In our tests on 74 crystals, 83 quadrupole couplings of various elements lay typically 10% from the measured ones, and within 25% four times in five, though small ones can be far off."}, "notes": ["The gradients are for atoms at rest. Vzz is the tensor's principal value of largest size. A coupling is the size of eQVzz/h, for the isotope's tabulated quadrupole moment Q (Stone, IAEA, INDC(NDS)-0833, 2021). A site's number counts its element's sites in the structure's order.", "Spin–orbit coupling is left out, which can move the gradients at and beside Pt and I. In our tests it moved some heavy elements' by next to nothing, and Bi's in Bi₂Se₃ by over half."], "caution": "Some of these results are doubtful; see the notes after them.", "structure": {"cell": {"a": 20.608, "b": 4.561, "c": 9.847, "beta": 104.59}, "sites": [["Ba", "4i", 0.1763, 0, 0.5644], ["Ba", "4i", 0.1795, 0, 0.1239], ["Ba", "4i", 0.4794, 0, 0.7282], ["Pt", "4i", 0.33, 0, 0.6652], ["I", "2a", 0, 0, 0], ["Br", "2c", 0, 0, 0.5], ["Br", "4i", 0.3497, 0, 0.1619]], "relaxed_in": "r²SCAN+rVV10", "starting_structure": "a calculated one from the Alexandria database"}, "values": {"sites": {"Ba1": {"Vzz_1e21_V_per_m2": -2.81, "asymmetry": 0.33, "isotope": "137Ba", "quadrupole_coupling_size_MHz": 16.0, "highest_NQR_line_MHz": 8.16}, "Ba2": {"Vzz_1e21_V_per_m2": 5.64, "asymmetry": 0.15, "isotope": "137Ba", "quadrupole_coupling_size_MHz": 32.2, "highest_NQR_line_MHz": 16.2}, "Ba3": {"Vzz_1e21_V_per_m2": -4.26, "asymmetry": 0.29, "isotope": "137Ba", "quadrupole_coupling_size_MHz": 24.3, "highest_NQR_line_MHz": 12.3}, "Pt": {"Vzz_1e21_V_per_m2": null}, "I": {"Vzz_1e21_V_per_m2": 3.59, "asymmetry": 0.3, "isotope": "127I", "quadrupole_coupling_size_MHz": 59.7, "highest_NQR_line_MHz": 17.6}, "Br1": {"Vzz_1e21_V_per_m2": -3.34, "asymmetry": 0.08, "Vzz_axis": "towards a neighbouring Ba", "isotope": "79Br", "quadrupole_coupling_size_MHz": 25.0, "highest_NQR_line_MHz": 12.5}, "Br2": {"Vzz_1e21_V_per_m2": 1.8, "asymmetry": 0.23, "Vzz_axis": "towards a neighbouring Ba", "isotope": "79Br", "quadrupole_coupling_size_MHz": 13.4, "highest_NQR_line_MHz": 6.76}}}, "ground_state": {"method": "r²SCAN+rVV10", "program": "dft", "energy_above_hull_meV_per_atom": 23, "magnetic_order": "none"}, "notes_on_the_results": {"notes": ["In 10²¹ V/m², Vzz comes out as +16.5 (asymmetry 0.43) at Pt. That isn't given as a value, since it's what is left of large parts that cancel, on which our codes have disagreed.", "By Löwdin's projections, Br1's p orbital along the axis of Vzz holds 1.81 electrons, and the two across it 1.78 each on average; Br2's p orbital along the axis of Vzz holds 1.80 electrons, and the two across it 1.82 each on average. These counts move charge from anions to cations, so they compare only between sites with like neighbours, and to about 0.03 electron. In our tests an imbalance of under 0.2 electron followed the gradient poorly.", "At Ba1, Ba2, Ba3 and I, a coarser mesh of k-points may change the gradient by up to a quarter, or by 0.04 × 10²¹ V/m² where it is small."]}, "run_times": {"this_property": ["r²SCAN+rVV10 single point with electric field gradients, 2 runs (12 atoms): 22 s (225 k-points) and 66 s (525 k-points) on 16 vCPUs (Intel Xeon).", "r²SCAN+rVV10 single point (12 atoms, 225 k-points): 47 s on 16 vCPUs (Intel Xeon).", "Together these used 36 vCPU-minutes."]}}